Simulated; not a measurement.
{"formula": "SrCa2N", "space_group": "R-3m", "property": "plasma frequency and Fermi velocity", "method": {"name": "r²SCAN+rVV10", "program": "The DFT code and BoltzTraP2 26.3.1", "known_error": "In our tests on 28 metals, its plasma frequencies missed the measured ones by 13% in the median and were mostly too high, most of all in the magnets Fe and FeSn, at 1.7 and 2.6 times the measured."}, "notes": ["BoltzTraP2 interpolated the bands from 198 irreducible k-points. The sums over the Fermi surface are at 300 K, without spin–orbit coupling. The plasma frequency is Drude's, unscreened. All electrons are taken to have one mean free path λ, which isn't calculated. Correlations that make electrons heavier are left out."], "values": {"plasma_frequency_eV": 2.74, "rms_fermi_velocity_1e5_m_per_s": 3.95, "resistivity_times_mean_free_path_1e-16_ohm_m2": 27.7, "lowest_plasma_frequency_eV": 1.25, "highest_plasma_frequency_eV": 3.24, "resistivity_times_mean_free_path_along_best_axis_1e-16_ohm_m2": 20.1, "resistivity_times_mean_free_path_along_worst_axis_1e-16_ohm_m2": 109}, "structure": {"cell": {"a": 3.71, "c": 29.915}, "sites": [["Sr", "3a", 0, 0, 0], ["Ca", "6c", 0, 0, 0.2075], ["N", "3b", 0, 0, 0.5]], "relaxed_in": "r²SCAN+rVV10", "starting_structure": "a calculated one from the Alexandria database"}, "ground_state": {"method": "r²SCAN+rVV10", "program": "dft", "energy_above_hull_meV_per_atom": 111, "magnetic_order": "none"}, "notes_on_the_results": {"notes": ["The plasma frequency is 3.24 eV in the ab plane and 1.25 along c, with a root mean square of 2.74. On their own k-mesh, these sums have 0.55 states per eV and atom at the Fermi level.", "The resistivity times λ is 20.1 × 10⁻¹⁶ Ω m² in the ab plane and 109 along c, with a harmonic mean of 27.7."]}, "run_times": {"this_property": ["r²SCAN+rVV10 single point with band energies, 2 runs (4 atoms, 432 k-points): 12 s (bands at 198 k-points) and 16 s (bands at 80 k-points) on 4 vCPUs (Intel Xeon).", "r²SCAN+rVV10 single point with band energies (4 atoms, 432 k-points, bands at 320 k-points): 12 s on 16 vCPUs (Intel Xeon).", "BoltzTraP2, band interpolation and Boltzmann transport, 2 runs (4 atoms, 3 bands): 3 s (80 irreducible k-points) and 3 s (198 irreducible k-points) on 4 vCPUs (AMD EPYC).", "Together these used 5.5 vCPU-minutes."]}}